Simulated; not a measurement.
{"formula": "Mn2CuSn2", "space_group": "Pmma", "property": "Mössbauer parameters", "of": {"nucleus": "119Sn"}, "method": {"name": "r²SCAN", "program": "dft", "known_error": "In our tests its isomer shifts missed 27 measured ones by 0.12 mm/s on average, and its splittings were typically a quarter off, and too large for tin(II)."}, "notes": ["The parameters are for atoms at rest. Velocities are for the γ ray of 23.87 keV. The splitting has the sign of eQVzz, for the excited level's tabulated quadrupole moment Q of −132 mb (Stone, IAEA, INDC(NDS)-0833, 2021). A site's number counts its element's sites in the structure's order.", "The hyperfine field rests on the calculated magnetic order, leaves out its orbital and dipolar parts, and isn't given as a value. At Sb in Pd₂MnSb it was 15% too large (Phys. Rev. C 13, OSTI 7362589).", "The isomer shift is against CaSnO₃ or SnO₂, from the density at the nucleus by a straight line that is fitted to the measured shifts of 27 sites. How well it ranks similar crystals hasn't been tested.", "Spin–orbit coupling is left out, which can move the gradients at and beside Sn. In our tests it moved some heavy elements' by next to nothing, and Bi's in Bi₂Se₃ by over half.", "The gradients are those of the magnetic state, whose order, uneven filling of the orbitals or slight distortion can give a site a gradient or an asymmetry that the structure's symmetry forbids.", "The remaining notes are on the crystal's structure and ground state.", "r²SCAN puts grey tin, the reference for Sn, about 0.1 eV per atom too far below white tin, the metal (against the real difference in Mehl et al., arXiv:2010.07168). So a metal's formation energy can be about 0.1 eV too high for each Sn atom, as our fit to measured intermetallics also finds, with a wide scatter. That changes its energy above the hull only where elemental Sn is a competing phase.", "r²SCAN can give a metal moments that are too large, or that the real one lacks, and can choose the wrong order.", "r²SCAN's large moments on Mn made several metals' volumes over 5% too large in our tests."], "caution": "The crystal's structure or ground state is in some doubt; see the notes after the results.", "values": {"sites": {"Sn1": {"isomer_shift_mm_per_s": 1.87, "quadrupole_splitting_mm_per_s": -2.14, "Vzz_1e21_V_per_m2": 25.7, "asymmetry": 0.14, "Vzz_axis": "along b", "contact_hyperfine_field_T": null}, "Sn2": {"isomer_shift_mm_per_s": 1.85, "quadrupole_splitting_mm_per_s": 1.69, "Vzz_1e21_V_per_m2": -20.4, "asymmetry": 0.15, "Vzz_axis": "along b", "contact_hyperfine_field_T": null}}, "mean_isomer_shift_mm_per_s": 1.86}, "structure": {"cell": {"a": 5.396, "b": 4.318, "c": 7.601}, "sites": [["Mn", "2a", 0, 0, 0], ["Mn", "2e", 0.25, 0, 0.351], ["Cu", "2d", 0, 0.5, 0.5], ["Sn", "2e", 0.25, 0, 0.6951], ["Sn", "2f", 0.25, 0.5, 0.1302]], "relaxed_in": "r²SCAN", "starting_structure": "a calculated one from the Open Quantum Materials Database"}, "ground_state": {"method": "r²SCAN", "program": "dft", "energy_above_hull_meV_per_atom": 76, "magnetic_order": "antiferromagnetic", "kind_of_order_is_decided_in_this_method": false}, "notes_on_the_results": {"notes": ["At Sn1 the calculation gives a contact hyperfine field of size 11.5 T.", "At Sn2 the calculation gives a contact hyperfine field of size 42.0 T.", "By Löwdin's projections, Sn1's valence shell holds 1.55 s and 3.21 p electrons, of which the p orbital along the axis of Vzz holds 0.92 electrons, and the two across it 1.14 each on average; Sn2's valence shell holds 1.53 s and 3.09 p electrons, of which the p orbital along the axis of Vzz holds 1.17 electrons, and the two across it 0.96 each on average. These counts move charge from anions to cations, so they compare only between sites with like neighbours, and to about 0.03 electron. In our tests such counts followed large changes of a gradient, but not always those of about 10%. In a few test crystals an s electron was worth about +3.6 mm/s of shift, and a p electron −0.4.", "The remaining notes are on the crystal's structure and ground state.", "The magnetic order is undecided, since the lowest states are too close to rank with confidence."]}, "run_times": {"this_property": ["r²SCAN single point with electric field gradients, 2 runs (20 atoms, spin-polarised): 45 s (252 k-points) and 48 s (528 k-points) on 16 vCPUs (AMD EPYC).", "r²SCAN single point (20 atoms, 252 k-points, spin-polarised): 59 s on 16 vCPUs (AMD EPYC).", "Together these used 41 vCPU-minutes."]}}